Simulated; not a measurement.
{"formula": "AgAu4Bi", "space_group": "F-43m", "property": "orbital make-up of the electronic states", "method": {"name": "r²SCAN, with Löwdin's projections of the states", "program": "our DFT code", "known_error": "In our tests on 61 crystals, our DFT code and VASP agreed within 0.05 eV on a centre and 1 point on a share nine times in ten, but another choice of orbitals often changes a share by 10 to 60% of itself, and typically moves a centre by 0.1 eV, or by 0.3 for an early metal's d and 0.7 for a metal's p."}, "notes": ["Our DFT code projects the states on free atoms' orbitals, made orthogonal by Löwdin's method, and our own script averages over energy, so counts and shares are approximate.", "A shell's centre is the mean energy of the middle 80% of its filled states, over all its element's atoms, and its marks are the means around their 10% and 90% points. Its count includes its share of the bonds, so a formally empty shell has one too.", "Energies are from the Fermi level, and states are counted down to −12 eV, or −17 for Bi 6s and Bi 6p. A shell may have gaps between its marks, so its centre is a mean and needn't be a level. Weight in a distant band can pull a mark far out, and the centre too.", "Densities of states are of both spins, and are converged to about 5%, except beside narrow peaks and in dips. Those at the Fermi level are averaged over about 0.1 eV, so beside a steep edge they take in its tail.", "These states are calculated without spin–orbit coupling, which would split Au 5d and Bi 6p."], "caution": "Some of these results are doubtful; see the notes after them.", "values": {"filled_shells": {"Ag 4d": {"electrons_per_atom": 9.9, "centre_eV": -4.21, "lower_mark_eV": -5.2, "upper_mark_eV": -3.2}, "Au 5d": {"electrons_per_atom": 9.8, "centre_eV": -4.25, "lower_mark_eV": -6.1, "upper_mark_eV": -2.5}, "Bi 6s": {"electrons_per_atom": 2.0, "centre_eV": -10.93, "lower_mark_eV": -11.8, "upper_mark_eV": -4.3}, "Bi 6p": {"electrons_per_atom": 3.3, "centre_eV": -3.16, "lower_mark_eV": -6.4, "upper_mark_eV": -0.4}}, "states_at_the_fermi_level_per_eV_per_atom": 0.29, "mean_states_per_eV_per_atom_in_ranges_from_the_fermi_level": {"−1.5 to 0 eV": 0.39, "−0.3 to 0 eV": 0.33, "0 to 0.3 eV": 0.43, "0 to 1.5 eV": 0.25}, "shares_at_the_fermi_level_percent": {"Bi 6p": 36, "Au 5d": 17, "Ag 4d": 2, "Bi 6s": 1, "the rest": 43}, "states_at_the_fermi_level_per_eV_per_atom_of_its_element": {"Ag 4d": 0.033, "Au 5d": 0.074, "Bi 6s": 0.02, "Bi 6p": 0.63}}, "structure": {"cell": {"a": 7.859}, "sites": [["Ag", "4a", 0, 0, 0], ["Au", "16e", 0.6255, 0.6255, 0.6255], ["Bi", "4c", 0.25, 0.25, 0.25]], "relaxed_in": "r²SCAN", "starting_structure": "a calculated one from the Alexandria database"}, "ground_state": {"method": "r²SCAN", "program": "our DFT code", "energy_above_hull_meV_per_atom": 109, "magnetic_order": "none"}, "notes_on_the_results": {"notes": ["Within 1.5 eV of the Fermi level the density of states, per eV and atom and averaged over about 0.1 eV, is highest (0.85) at −0.55 eV. It stays above half of that from −0.72 to −0.23 eV. Within 1.5 eV of the Fermi level it is lowest (0.097) at +1.30 eV.", "The rest of the states lies in shells that aren't named, such as most elements' outer s, or in no orbital, as between the atoms. At the Fermi level it is so large that the named shells are a poor description. Most metals' empty p shells aren't projected on, so their neighbours' counts and shares take in part of that weight."]}, "run_times": {"this_property": ["Our DFT code, r²SCAN single point with density of states (6 atoms, 8×8×8 k-mesh, 15×15×15 k-mesh for the density of states): 56 s on 4 vCPUs (Intel Xeon)."]}}